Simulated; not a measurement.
{"formula": "Tl2MgHgI6", "space_group": "R3", "property": "Bader charges", "method": {"name": "r²SCAN+rVV10, with Bader's analysis of the density", "program": "our DFT code", "known_error": "In our tests on over 100 crystals, our DFT code's and VASP's mean charges of an element differed by 0.01 e in the median, and by about 0.3 e at most, in perchlorates, where our DFT code's match a calculation with all the electrons."}, "notes": ["Sites are numbered by element in the order of the structure's list, and are given only where an element's atoms differ by 0.05 e or more.", "A Bader charge is not an oxidation state: in a salt it's usually smaller, and in an alloy it also counts how the atoms share the space.", "Our own script averages the atoms' charges, and gives any maximum of the density on a bond between two like atoms of a non-metal or metalloid to those atoms.", "The values leave out spin–orbit coupling.", "The remaining notes are on the crystal's structure and ground state.", "Without spin–orbit coupling, the gap in r²SCAN+rVV10 of a halide of Tl or Pb is typically about 10% too narrow.", "With spin–orbit coupling a gap in r²SCAN+rVV10 is usually too narrow, so it needn't be nearer the real one than the gap without."], "caution": "The crystal's structure or ground state is in some doubt; see the notes after the results.", "values": {"mean_charges_e": {"Tl": 0.62, "Mg": 1.67, "Hg": 0.45, "I": -0.56}, "charges_of_unlike_sites_e": {"I1": -0.71, "I2": -0.4}, "mean_basin_volumes_Å3": {"Tl": 34.8, "Mg": 6.8, "Hg": 28.6, "I": 47.7}}, "structure": {"cell": {"a": 8.237, "c": 19.998}, "sites": [["Tl", "3a", 0, 0, 0], ["Tl", "3a", 0, 0, 0.4655], ["Mg", "3a", 0, 0, 0.7208], ["Hg", "3a", 0, 0, 0.2702], ["I", "9b", 0.0001, 0.5873, 0.4488], ["I", "9b", 0.0926, 0.3711, 0.2758]], "relaxed_in": "r²SCAN+rVV10", "starting_structure": "a calculated one from the Alexandria database"}, "ground_state": {"method": "r²SCAN+rVV10", "program": "our DFT code", "energy_above_hull_meV_per_atom": 86, "magnetic_order": "none"}, "notes_on_the_results": {"notes": ["The remaining notes are on the crystal's structure and ground state.", "The crystal's relaxation began in space group P1 with 10 atoms in the primitive cell, and ended within 0.03 Å of the higher symmetry of space group R3.", "Started from a learned potential's guess instead, DFT relaxes the crystal into another form, with space group P1 and 41.32 Å³ per atom, which is 26 meV per atom lower, and which the energy above the hull doesn't count."]}, "run_times": {"this_property": ["Our DFT code, r²SCAN+rVV10 single point with Bader charges (10 atoms, 5×5×5 k-mesh): 38 s on 16 vCPUs (Intel Xeon)."]}}